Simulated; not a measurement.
{"formula": "SrRuTeO6", "space_group": "P312", "property": "effective masses", "method": {"name": "r²SCAN without spin–orbit coupling or phonons, as the bare bands' conductivity masses, averaged over each edge's carriers at 300 K", "program": "The DFT code and BoltzTraP2 26.3.1", "known_error": "We have no test on magnets or on bands as narrow as its electrons', whose masses depend strongly on the functional, and whose real carriers often hop as small polarons."}, "notes": ["A carrier's mass is the harmonic mean over directions.", "The distance to the next band is the least at one k-point, among the states within 0.1 eV of the edge.", "Spin–orbit coupling on its heavy atoms can change the masses markedly.", "The moments are held in their order, which a real crystal may have lost at 300 K. Another order, even of nearly the same energy, can halve or double a heavy mass.", "Values are capped at 50 mₑ. A heavier mass is only rough, and the interpolation's noise can make it far too light.", "The remaining notes are on the crystal's structure and ground state.", "The magnetic orders were compared without spin–orbit coupling, which is strong on Ru, and can change which is lowest.", "r²SCAN can choose the wrong magnetic order, or give one to a crystal that really has none."], "caution": "Some of these results are doubtful; see the notes after them.", "values": {"electron_mass_mₑ": 25, "electron_masses_by_direction_mₑ": {"in the ab plane": 17, "along c": "over 50"}, "electron_density_of_states_mass_mₑ": 22, "effective_density_of_conduction_states_at_300_K_per_cm3": 2.6e+21, "distance_to_the_next_conduction_band_of_its_spin_eV": 0.1, "hole_mass_mₑ": 2.5, "hole_masses_by_direction_mₑ": {"in the ab plane": 1.7, "along c": "over 50"}, "hole_density_of_states_mass_mₑ": 4.9, "effective_density_of_valence_states_at_300_K_per_cm3": 2.7e+20, "distance_to_the_next_valence_band_of_its_spin_eV": 0.66}, "structure": {"cell": {"a": 5.241, "c": 5.361}, "sites": [["Sr", "1a", 0, 0, 0], ["Ru", "1d", "1/3", "2/3", 0.5], ["Te", "1f", "2/3", "1/3", 0.5], ["O", "6l", 0.3829, 0.0069, 0.7036]], "relaxed_in": "r²SCAN", "starting_structure": "a calculated one from the Alexandria database"}, "ground_state": {"method": "r²SCAN", "program": "dft", "energy_above_hull_meV_per_atom": 0, "magnetic_order": "antiferromagnetic", "kind_of_order_is_decided_in_this_method": false}, "notes_on_the_results": {"notes": ["Electrons: 16.8 mₑ in the ab plane and 3800 along c, with a harmonic mean of 25.2. Their density-of-states mass, with all bands and valleys, is 21.9 mₑ. At the edge's own wavevector, the next band of its spin lies 0.21 eV higher. Among the states within 0.1 eV of the edge, that vertical distance falls to about 0.10 eV.", "Holes: 1.68 mₑ in the ab plane and 390 along c, with a harmonic mean of 2.51. Their density-of-states mass, with all bands and valleys, is 4.93 mₑ. At the edge's own wavevector, the next band of its spin lies 0.76 eV lower. Among the states within 0.1 eV of the edge, that vertical distance falls to about 0.66 eV.", "The gap of these bands, 0.51 eV, is well under HSE06's, 1.98, but HSE06 can overstate the gaps of such compounds, so either may be the nearer.", "The real crystal may be a metal, without these band edges.", "The magnetic cell is twice as large as the crystal's primitive cell. That folds the bands, so the next band can be the same one, brought from another wavevector.", "The remaining notes are on the crystal's structure and ground state.", "The magnetic order is undecided, since the lowest states are too close to rank with confidence.", "The gap depends on the order: in r²SCAN and on the same k-points, another state, with a net moment of 2.0 μB per formula unit, has a gap that is 0.10 eV narrower.", "Without a U, the gap in r²SCAN of a compound with moments on an open d shell can be several times too narrow."]}, "run_times": {"this_property": ["r²SCAN single point with band energies, 6 runs (18 atoms, 196 k-points, spin-polarised): from 17 s (bands at 8 k-points) to 1.7 min (bands at 320 k-points) on 16 vCPUs (AMD EPYC), summing to 4.2 min.", "BoltzTraP2, band interpolation and Boltzmann transport (18 atoms, 6 bands, 149 irreducible k-points): 5 s on 4 vCPUs (Intel Xeon).", "Together these used 68 vCPU-minutes."]}}